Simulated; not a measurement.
{"material": "amorphous La₆₁Si₃₉ oxide", "nominal_atomic_percent": {"La": 22.63, "O": 62.89, "Si": 14.47}, "how_its_cells_were_made": "The learned potential PET-MAD-S 1.6 cooled 6 melts of about 97 atoms (starting temperature 3800 to 4200 K) at 84 to 92 K/ps, with its pressure corrected to DFT's, to 45% of their starting temperature, and then to 300 K in a few ps. VASP, in r²SCAN+rVV10 without spin, then relaxed each glass's atoms and volume at 0 K. Springs kept the hot anions from pairing. So fast a quench leaves more disorder than a real glass has, and the composition may really crystallise or unmix.", "cell": "Number 5 of 6. One cell's values scatter about the glass's.", "atoms_in_the_cell": {"La": 22, "O": 61, "Si": 14}, "structure": {"method": "A learned potential's quench, last relaxed in r²SCAN+rVV10 by our DFT code.", "cubic_cell_side_angstrom": 11.259, "positions_angstrom": {"La": [[4.31, 4.82, 9.88], [4.07, 10.61, 2.13], [6.76, 5.49, 3.8], [7.5, 5.08, 8.1], [10.03, 4.09, 2.08], [7.74, 1.35, 3.21], [9.61, 1.24, 0.03], [4.36, 10.75, 6.24], [0.57, 4.82, 10.03], [6.2, 8.54, 8.66], [2.61, 8.14, 10.12], [7.9, 0.84, 7.83], [3.48, 6.32, 6.64], [1.69, 8.42, 3.42], [8.96, 8.63, 2.69], [0.8, 0.92, 7.98], [3.01, 4.28, 2.6], [4.85, 1.12, 9.96], [0.78, 1.33, 3.81], [7.38, 6.61, 0.33], [10.0, 9.2, 9.38], [9.71, 7.49, 6.29]], "O": [[5.36, 3.07, 0.08], [5.56, 10.63, 0.16], [8.29, 0.23, 5.19], [1.5, 2.68, 1.69], [11.24, 5.75, 0.95], [0.65, 4.14, 3.68], [7.39, 1.84, 10.15], [0.44, 7.54, 10.48], [2.33, 6.02, 4.04], [9.89, 0.51, 8.98], [8.01, 3.01, 6.81], [7.98, 11.02, 1.4], [2.55, 6.01, 9.05], [1.17, 10.2, 9.45], [10.8, 0.52, 5.91], [11.19, 8.18, 1.94], [0.65, 3.29, 8.02], [4.95, 7.31, 10.87], [10.31, 5.36, 7.91], [2.47, 3.25, 10.52], [3.61, 4.06, 6.88], [5.49, 6.06, 1.86], [10.07, 1.62, 2.55], [10.73, 10.35, 0.18], [5.5, 6.21, 8.22], [2.0, 10.6, 6.66], [5.02, 1.99, 5.93], [8.34, 5.39, 5.82], [7.41, 7.99, 4.43], [7.75, 9.77, 10.23], [5.14, 3.66, 3.75], [3.39, 1.47, 7.87], [5.8, 11.0, 8.15], [3.0, 2.27, 4.16], [3.15, 5.82, 0.71], [1.02, 1.06, 10.89], [5.01, 9.46, 4.17], [10.12, 9.49, 4.63], [3.18, 8.69, 7.93], [2.17, 9.94, 0.55], [5.16, 6.82, 4.94], [7.82, 2.97, 1.26], [8.42, 6.13, 2.29], [2.2, 8.19, 5.66], [10.98, 6.64, 4.41], [3.42, 1.19, 0.65], [3.65, 8.15, 1.87], [8.22, 7.39, 8.39], [1.06, 5.22, 6.17], [2.08, 10.72, 3.41], [5.31, 0.98, 3.6], [8.35, 3.48, 4.11], [9.4, 7.71, 0.19], [9.14, 9.88, 7.04], [6.95, 8.71, 1.33], [10.37, 3.59, 5.86], [10.39, 3.39, 11.12], [5.44, 3.01, 8.41], [7.24, 4.55, 10.4], [0.37, 8.48, 7.52], [5.84, 8.84, 6.46]], "Si": [[9.63, 10.67, 5.66], [2.12, 2.09, 0.33], [11.23, 4.35, 7.04], [8.78, 3.81, 5.63], [1.81, 9.02, 7.0], [4.32, 6.91, 1.12], [6.97, 3.1, 11.14], [4.61, 2.25, 4.33], [7.06, 10.06, 0.43], [10.92, 7.29, 0.63], [1.0, 10.66, 11.01], [0.86, 5.49, 4.54], [5.87, 8.3, 4.92], [4.3, 2.7, 7.28]]}}, "density": {"method": "The volume that VASP's r²SCAN+rVV10 gave after the learned potential's quench.", "known_error": "It was 4% from the measured density (root mean square) in 45 oxide glasses and dense films.", "g_per_cm3": 5.15}, "thermal_conductivity": {"method": "Calculated by the harmonic theory of Allen and Feldman, in r²SCAN+rVV10 without spin, by our plane-wave PAW DFT code. That relaxed the cell's atoms again at its volume, to 0.003 eV/Å, and found its force constants by perturbation theory, at 500 eV and Γ. They were interpolated to 4×4×4 wavevectors, with the long-ranged forces of the Born charges. A mode's diffusivity sums its couplings to the others by the heat flux, and we gave that sum's delta function a Gaussian's standard deviation of 1 meV, which is four spacings of the lower half of the modes. The modes have Bose–Einstein statistics, and the structure is frozen at every temperature. Anharmonicity, the long free paths of sound waves, any electrons' heat and a film's interfaces are left out.", "known_error": "It usually reads low, and it failed its check on films. For about 55 bulk oxide glasses at room temperature, it gave a median 0.8 of the measured value, and 0.65 to 1.1 for eight in ten. About a quarter of those were measured as diffusivities, which we multiplied by our own heat capacities. For 19 oxide and nitride films the median was 0.8 too, but that range was 0.5 to 1.6, and it predicted the changes between one laboratory's films no better than assuming none. In–Zn and In–Ga–Zn oxides read 0.45 to 0.75, and no oxide of Hf or Zr could be checked. Other temperatures are nearly unchecked, and the cold values can be much lower still, as Si₃N₄'s was at 100 K.", "at_300_k_w_per_m_k": 0.633, "along_x_y_and_z_at_300_k_w_per_m_k": [0.612, 0.657, 0.628], "by_temperature_w_per_m_k": {"100 K": 0.377, "150 K": 0.483, "200 K": 0.552, "250 K": 0.599, "300 K": 0.633, "400 K": 0.676, "500 K": 0.702, "600 K": 0.719}}, "dielectric_response": {"method": "Perturbation theory in r²SCAN+rVV10 by our DFT code, on a shifted 2×2×2 mesh, with the ions' part from the harmonic modes at Γ. One soft mode can dominate that part in a cell.", "known_error": "These weren't themselves checked against measurements. In 356 oxide cells both constants were a median 2% above those of a method in VASP, whose static constant erred by about 25% against measured oxides. That one was 1.6 to 1.8 times too high for five of nine films with much La or Zr, and only 0.4 to 0.6 of the four highest measured constants, those of Nb₂O₅, SrTa₂O₆, LaLuO₃ and a bismuth borate.", "electronic_dielectric_constant": 3.53, "static_dielectric_constant": 17.3, "mean_born_charges_e": {"La": 4.05, "O": -2.19, "Si": 3.15}}, "run_times": ["r²SCAN+rVV10 relaxation, perturbation theory with a field and Allen–Feldman sums in our DFT code (97 atoms): 542 s on 16 vCPUs (AMD EPYC)."]}